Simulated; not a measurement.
{"title": "A matched pair for the selective deposition of Ru: Ru(cymene)(chd), with no inhibitor, on H-terminated Si and on SiO₂", "precursor": "Ru(cymene)(chd) [(1,3-cyclohexadiene)(p-cymene)ruthenium]", "co-reactant": "H₂ [hydrogen]", "series": ["Selective deposition: Ru(cymene)(chd) [(1,3-cyclohexadiene)(p-cymene)ruthenium], with no inhibitor, on two surfaces. The first is each member in turn, and the second is amorphous SiO₂ with 4.1 OH per nm²", "Selective deposition: each precursor, with no inhibitor, on two surfaces. The first is Si(100)-(2×1), with one H on each dimer atom, and the second is amorphous SiO₂ with 4.1 OH per nm²"], "method": "Plane-wave PAW DFT, on periodic slabs. Learned potentials quenched any glass and proposed the poses and paths, and r²SCAN+rVV10 refined the lowest, so it gives the structures, bond lengths and charges. The other functionals' energies are single points on those structures, with hybrids only where the slab has a gap. A lower pose or path may exist, and only a few sorts of first reaction were searched.", "known_errors": "Such calculations failed our test of whether they predict a measured selectivity. A kinetic rule, which we fixed beforehand, turned their energies into a call of growth on one surface, on the other, or with no selectivity. It was right for 22 of 50 published cases (44%), where always saying “no selectivity” is right for 25. Of the 25 selective cases it got 6 and had 3 backwards, and it called 9 of the other 25 selective. Where all the functionals agreed it was right for 19 of 38. On 24 further cases it got 11, as does that same guess. This tests the slabs, the energies and that rule together, and says nothing of any one energy's accuracy. The simpler comparisons of rates that are given here weren't tested themselves, and neither they nor the methods' agreement should be read as a forecast of whether or where a film grows. Each surface is one small, ideal patch, which is taken to stay as it is. A rate is that of the most reactive site that was found, however scarce, so a face with few such sites can seem as reactive as one with many. Steps, grain boundaries, dirt, later reactions, the precursor's decomposition in the gas and the growth of nuclei are left out, so a ratio of first steps' rates isn't a film's selectivity. This method's transition states missed our check against measurements: r²SCAN+rVV10 put 18 of 19, mostly of small molecules on silicon and metals, lower against the gas than experiments do, and was off by 0.38 eV on average (76% of their mean size, or 3.7 decades in a rate at 250 °C), and rev-vdW-DF2 by 0.30 eV (59%). A second check judged r²SCAN+rVV10's mean errors by pass marks that we fixed beforehand. Its measurements are mostly of small molecules, and its desorptions mostly of weakly bound ones, near 200 K. The 55 free-energy barriers to desorption from metals were 22% off, mostly too high, which passes, but is no better than guessing one value for all (rev-vdW-DF2 was 30% off, mostly too low, and misses). Without Au and Ag r²SCAN+rVV10's error is 32%, which would miss. The 31 on bare oxides and graphite were 18% off, which passes (rev-vdW-DF2 was 29% off, and misses). The 20 prefactors of desorption were 1.5 decades off, mostly too high, which only just passes, but is no better than guessing one value for all. The 16 free-energy barriers to a first reaction on metals were 26% off, mostly too low, which misses (rev-vdW-DF2 was 26% off, mostly too low, and misses). The 14 free-energy barriers to a layer's decomposition on metals were 51% off, mostly too high, which misses, and is no better than guessing one value for all (rev-vdW-DF2 was 50% off, and misses). The worst was four times too high, in a perfect layer that left its fragments no free site, and 3 more layers gave no value. The 10 chances that a precursor reacts at a collision were 4.2 decades off, too high in 8, which misses, and is no better than guessing one value for all (rev-vdW-DF2 was 4.0 decades off, too high in 8, and misses). About half of those references are our estimates from the dose that saturates a face, whereas the calculation is for its best site. The 12 chances that H₂ or CH₄ reacts at a collision with a metal were 1.6 decades off, too high in 12, which passes (rev-vdW-DF2 was 1.0 decades off, too high in 10, and passes). The 43 full layers' densities were 27% off, which misses. On metals the outcome was right for 42 of 43 molecules that react on heating, and 18 of 27 that leave whole, which misses. Another 5 of its slowest cases hadn't ended. No rate was checked for a precursor of Mo, Ru or Hf, on a native oxide, or for any precursor on a layer. Our H-terminated Si(100) is taken to keep all its H, but a dimer's loss of H₂ costs only 2.2 eV on average in r²SCAN+rVV10. So a hot face has some bare dimers, whose reactions are left out, and can outweigh those that are given. The SiO₂ slab isn't in its lowest form. The values here count from the slab as it was prepared, unless they say otherwise.", "definitions": "Energies are electronic ones, in eV, with no zero-point term. A binding energy, a top and a reaction energy count from the surface and the molecule apart, and are negative where they lie lower. A reaction's top is its highest saddle, or what stands in for one, and its products may lie higher still. Its barrier is that top above the whole molecule's bound state, as it's given. No barrier was searched between that state and the gas or a path's start, so the desorption barrier is taken as the binding's size. A reaction's values are those of the site where its path was followed, and its product may lie lower at another. A table of the fastest reaction's rates takes each method's own fastest at each temperature. A star marks what is bound to the surface, and ·H a molecule or ligand that has taken up a hydrogen.", "rates": {"about": "Rates are by transition-state theory, from each named method's energies on r²SCAN+rVV10's structures, with a value for each temperature. The spread is the range of the methods' logarithms. rev-vdW-DF2 and optB88-vdW are close kin, so their agreement shows little. Gases are ideal, with their translation, rigid rotation, symmetry number and spin. Calculated vibrations are r²SCAN+rVV10's harmonic ones, of the whole molecule and of the surface's light atoms that it engages. A small imaginary one counts as real, and any under 50 cm⁻¹ is raised to that. Estimated vibrations come from a rule of ours, which turns a gas's rigid motions into soft vibrations and is fitted to calculated ones, so their prefactors are only typical ones. On 919 calculated states, most of them outside that fit, it misses the free energy's thermal part by 12% on average (about 13-fold in a rate at 280 °C), and by far more with bulky ligands, so it's shifted to match a like calculated state where there is one. Where H₂ meets a precursor's fragment, the estimate for a top or an added product is instead the median of the like calculated ones, which misses those by 7% on average. Every site is taken to cover 0.2 nm², to match the calculated one, to ignore its neighbours and to trap each molecule that strikes it while it's empty. Desorption follows from that by detailed balance. “At once” marks a constant over kT/h, about 10¹³ s⁻¹, where this theory fails and no spread is given. A reaction's rate is how fast an unreacted site is converted for good, if that were its only reaction. A product can fall back until its by-product leaves, or until a further step uses it up, which is assumed to take a second. Only the time that a site spends unreacted is counted, so a rate can exceed that step's. The rate includes the wait for a molecule, so it can't exceed the collisions, and methods that all reach that limit may still differ on the barrier. Tunnelling, other conformers and a weakly bound molecule's free gliding are left out, so the spread isn't the whole error. These are single steps on an ideal face, and not rates of growth.", "celsius": [150, 250, 350], "pressures_Pa": {"co-reactant": 100}}, "surfaces": {"H-terminated Si": {"is": "Si(100)-(2×1), with one H on each dimer atom", "note": "This is the flat monohydride, whereas a wafer that was last cleaned in HF is rougher and richer in H.", "slab's_band_edges_from_the_vacuum_eV": {"r²SCAN+rVV10": {"highest_filled": -5.24, "lowest_empty": -3.56}, "HSE06-D3(BJ)": {"highest_filled": -5.49, "lowest_empty": -3.37}}}, "SiO₂": {"is": "amorphous SiO₂ with 4.1 OH per nm²", "note": "This is one patch of 1.5 nm² of one glass, whose sites differ from each other and from other patches'. It has strained small rings, and hollows about 5 Å deep.", "slab's_band_edges_from_the_vacuum_eV": {"r²SCAN+rVV10": {"highest_filled": -8.15, "lowest_empty": -1.93}, "HSE06-D3(BJ)": {"highest_filled": -9.09, "lowest_empty": -1.75}}}}, "precursor_on_the_clean_surfaces": {"H-terminated Si": {"cell": "1.18 nm², 80 atoms before the gas, 2×2 k-points and 510 eV", "doubts": ["Some of these results are doubtful; see the notes after them."], "whole_molecule": {"held_by": "no bond or hydrogen bond, going by distances", "shortest_distances_Å": {"its H to the face's H": 2.16}, "binding_energy_eV": {"r²SCAN+rVV10": -0.75, "rev-vdW-DF2": -0.74, "optB88-vdW": -1.02, "HSE06-D3(BJ)": -0.92, "spread": "0.28 eV (37%)"}, "vibrations": "calculated", "desorption": {"log10_prefactor_per_second_at_250_C": 18.3, "log10_rate_constant_per_second": {"r²SCAN+rVV10": [12.0, 13.0], "rev-vdW-DF2": [10.6, 12.1, 13.1], "optB88-vdW": [7.3, 9.4, 10.8], "HSE06-D3(BJ)": [8.5, 10.4, 11.6]}}}, "fastest_reaction_by_r²SCAN+rVV10_at_250_C": {"equation": "Si–H* + Ru(cymene)(chd) → Si–Ru(cymene)(chd·H)*", "doubts": ["Some of these results are doubtful; see the notes after them."], "sort": "addition of the face's Si–H to its chd ligand and its Ru", "lengths_at_its_top_Å": {"Si–H, parting": 1.56, "H–C, forming": 2.74, "Ru–Si, forming": 3.55}, "vibrations": "calculated and estimated", "log10_prefactor_per_second_at_250_C": 13.3, "notes_on_the_results": {"doubts": ["One of its bonds parts where no saddle was located, so its saddle is that of another stage.", "Its path passes through a reacted state 0.2 eV below its product in r²SCAN+rVV10, in which the new bonds aren't yet those of the equation. The reaction may stop there, and that earlier step has no rate of its own here."]}}, "other_reactions": [{"equation": "Si–H* + Ru(cymene)(chd) → Si–Ru(chd)(cymene·H)*", "doubts": ["Some of these results are doubtful; see the notes after them."], "notes_on_the_results": {"doubts": ["At 250 °C its product mostly falls back.", "Its reaction energy is that of a lower form of the product, to which no way was calculated."]}}, {"equation": "Ru(cymene)(chd) → Ru(cymene)* + chd", "doubts": ["Some of these results are doubtful; see the notes after them."], "notes_on_the_results": {"doubts": ["Another proposed path, which might be lower, came to nothing in DFT.", "On its path the molecule comes near its periodic image, so the values include that contact."]}}], "notes_on_the_results": {"doubts": ["The bound molecule comes within 2.9 Å of its periodic image, so its energy includes that contact."]}}, "SiO₂": {"cell": "1.45 nm², 101 atoms before the gas, 1×1 k-points and 540 eV", "whole_molecule": {"held_by": "no bond or hydrogen bond, going by distances", "shortest_distances_Å": {"its Ru to the face's H": 2.72}, "its_most_stretched_bond": "Ru–C, by 3%", "bader_charge_of_the_bound_molecule_e": 0.1, "binding_energy_eV": {"r²SCAN+rVV10": -1.28, "rev-vdW-DF2": -1.12, "optB88-vdW": -1.56, "HSE06-D3(BJ)": -1.37, "ωB97M-V": -1.41, "spread": "0.44 eV (34%)"}, "vibrations": "calculated", "desorption": {"log10_prefactor_per_second_at_250_C": 19.0, "log10_rate_constant_per_second": {"r²SCAN+rVV10": [5.4, 8.0, 9.8], "rev-vdW-DF2": [7.2, 9.5, 11.0], "optB88-vdW": [2.0, 5.2, 7.4], "HSE06-D3(BJ)": [4.3, 7.1, 9.0], "ωB97M-V": [3.8, 6.8]}}}, "fastest_reaction_by_r²SCAN+rVV10_at_250_C": {"equation": "O–H* + Ru(cymene)(chd) → O–Ru(cymene)(chd·H)*", "doubts": ["Some of these results are doubtful; see the notes after them."], "sort": "addition of the face's O–H to its chd ligand and its Ru", "lengths_at_its_top_Å": {"O–H, parting": 2.16, "Ru–O, forming": 3.05}, "bader_charge_of_the_gas's_atoms_at_its_end_e": 0.79, "vibrations": "calculated", "log10_prefactor_per_second_at_250_C": 12.0, "notes_on_the_results": {"doubts": ["By r²SCAN+rVV10 at 250 °C its product mostly falls back, so its rate rests on the assumed further step, and would be higher if that is quicker.", "Its saddle is very loose, or another motion's."]}}, "other_reactions": [{"equation": "O–H* + Ru(cymene)(chd) → O–Ru(chd)(cymene·H)*", "doubts": ["Some of these results are doubtful; see the notes after them."], "notes_on_the_results": {"doubts": ["At 250 °C its product mostly falls back.", "A path with a saddle 0.20 eV lower was passed over, for its poorer product or its other stages.", "Its reaction energy is that of a lower form of the product, to which no way was calculated."]}}, {"equation": "Ru(cymene)(chd) → Ru(cymene)* + chd, with further changes of bonds", "doubts": ["Some of these results are doubtful; see the notes after them."], "notes_on_the_results": {"doubts": ["Its saddle is very loose, or another motion's.", "Bonds other than its own changed too, and the energies include that."]}}]}}, "co_reactant_on_the_clean_surface": {"H-terminated Si": {"cell": "1.18 nm², 80 atoms before the gas, 2×2 k-points and 510 eV", "whole_molecule": {"held_by": "no bond or hydrogen bond, going by distances", "shortest_distances_Å": {"its H to the face's H": 2.64}, "binding_energy_eV": {"r²SCAN+rVV10": -0.04, "rev-vdW-DF2": -0.05, "optB88-vdW": -0.07, "HSE06-D3(BJ)": -0.08, "ωB97M-V": -0.08, "spread": "0.04 eV"}, "vibrations": "calculated", "desorption": {"log10_prefactor_per_second_at_250_C": 12.4, "log10_rate_constant_per_second": {"r²SCAN+rVV10": ["at once", 12.9, 12.8], "rev-vdW-DF2": [12.8, 12.8, 12.7], "optB88-vdW": [12.6, 12.6, 12.6], "HSE06-D3(BJ)": [12.5, 12.5, 12.4], "ωB97M-V": [12.5, 12.5, 12.5], "spread": [null, 0.4, 0.4]}}}, "fastest_reaction_by_r²SCAN+rVV10_at_250_C": {"equation": "H₂ → H* + H*, opening one of the face's Si–Si bonds", "sort": "scission of its H–H bond", "lengths_at_its_top_Å": {"H–H, parting": 0.88, "Si–Si, parting": 3.15, "H–Si, forming": 1.79}, "barrier_eV": {"r²SCAN+rVV10": 2.54, "rev-vdW-DF2": 2.47, "optB88-vdW": 2.51, "HSE06-D3(BJ)": 2.5, "ωB97M-V": 2.72, "spread": "0.25 eV (10%)"}, "top_eV": {"r²SCAN+rVV10": 2.5, "rev-vdW-DF2": 2.42, "optB88-vdW": 2.44, "HSE06-D3(BJ)": 2.42, "ωB97M-V": 2.64, "spread": "0.22 eV (9%)"}, "reaction_energy_eV": {"r²SCAN+rVV10": -0.21, "rev-vdW-DF2": -0.17, "optB88-vdW": -0.25, "HSE06-D3(BJ)": -0.23, "ωB97M-V": -0.33, "spread": "0.16 eV (76%)"}, "vibrations": "calculated", "log10_prefactor_per_second_at_250_C": 10.6}, "log10_rate_of_the_fastest_reaction_per_site_per_second": {"r²SCAN+rVV10": [-25.9, -20.1, -16.2], "rev-vdW-DF2": [-24.8, -19.3, -15.5], "optB88-vdW": [-25.2, -19.5, -15.7], "HSE06-D3(BJ)": [-24.8, -19.3, -15.5], "ωB97M-V": [-27.5, -21.5, -17.3], "spread": [2.7, 2.2, 1.8]}}}, "co_reactant_on_what_the_precursor_leaves_at_250_C": {"H-terminated Si": {"cell": "1.18 nm², 119 atoms before the gas, 2×2 k-points and 510 eV", "whole_molecule": {"held_by": "no bond or hydrogen bond, going by distances", "shortest_distances_Å": {"its H to the face's H": 2.46}, "binding_energy_eV": {"r²SCAN+rVV10": -0.06, "rev-vdW-DF2": -0.08, "optB88-vdW": -0.11, "HSE06-D3(BJ)": -0.09, "ωB97M-V": -0.09, "spread": "0.05 eV"}, "vibrations": "calculated", "desorption": {"log10_prefactor_per_second_at_250_C": 11.9, "log10_rate_constant_per_second": {"r²SCAN+rVV10": [12.2, 12.2, 12.1], "rev-vdW-DF2": [12.0, 12.0, 12.0], "optB88-vdW": [11.7, 11.7, 11.7], "HSE06-D3(BJ)": [11.9, 11.9, 11.9], "ωB97M-V": [11.9, 11.9, 11.9], "spread": [0.5, 0.5, 0.4]}}}, "fastest_reaction_by_r²SCAN+rVV10_at_250_C": {"equation": "Ru(cymene)(chd·H)* + H₂ → RuH(cymene)* + chd·H₂", "doubts": ["Some of these results are doubtful; see the notes after them."], "sort": "transfer of its hydrogen to the fragment's chd·H", "lengths_at_its_top_Å": {"H–H, parting": 0.74, "H–C, forming": 3.12, "Ru–H, forming": 3.45}, "vibrations": "calculated", "log10_prefactor_per_second_at_250_C": 12.2, "notes_on_the_results": {"doubts": ["Another proposed path, which might be lower, came to nothing in DFT.", "Its saddle is very loose, or another motion's."]}}, "other_reactions": [{"equation": "Ru(cymene)(chd·H)* + H₂ → Ru(chd·H)(H₂)* + cymene, with further changes of bonds", "notes_on_the_results": {"doubts": ["Bonds other than its own changed too, and the energies include that."]}}]}}, "comparison": {"about": "These are calculated steps on ideal slabs, and no forecast of whether or where a film grows, even where the methods agree. A rule that we built on such steps called 22 of 50 published cases of selective deposition rightly (44%), where always saying “no selectivity” gets 25. What follows comes from the same states as the rates above. The precursor's uptake is how often an empty site gains it for at least a second. Where the bound molecule stays that long, every collision is assumed to count, less any that a calculated saddle before that state turns back. Otherwise it's the collisions times the chance of its likeliest reaction that leaves its central atom there. It has a range where a product can fall back or carry that atom off, or where the whole molecule, if it ignored its neighbours, would fill most sites but leaves within a second, as the further step that uses that state up takes a second or no time. Where r²SCAN+rVV10 has a by-product leave within that second, its calculated exit is the further step, and gives no range.", "log10_of_the_precursor's_uptake_on_H-terminated Si_over_that_on_SiO₂": {"r²SCAN+rVV10": ["-11.1 to -1.9", "-10.5 to 1.3", "-8.7 to 1.6"], "rev-vdW-DF2": ["-9.3 to 0.6", "-8.8 to 2.6", "-7.1 to 2.2"], "optB88-vdW": ["-9.9 to -3.0", "-9.5 to -0.2", "-8.4 to -0.1"], "HSE06-D3(BJ)": ["-8.9 to 0.9", "-9.6 to 3.6", "-8.5 to 3.7"], "spread": [3.9, 3.8, 3.8]}, "at_250_C": "By r²SCAN+rVV10, on H-terminated Si the precursor is taken up by reacting (Si–H* + Ru(cymene)(chd) → Si–Ru(cymene)(chd·H)*), at about 10^-9 s⁻¹, or at about 10^-4 s⁻¹ if the product of another path (Si–H* + Ru(cymene)(chd) → Si–Ru(chd)(cymene·H)*), which can fall back, is used up at once. On H-terminated Si part of that reaction's way has no calculated top, so the rate may be too high. On H-terminated Si that reaction may have an easier way than the one that is given, so the rate may be too low. On SiO₂ the precursor is taken up by reacting (O–H* + Ru(cymene)(chd) → O–Ru(cymene)(chd·H)*), at about 10^-5 s⁻¹, or at about 10^2 s⁻¹ if that product, which can fall back, is used up at once. On SiO₂ that reaction may have an easier way than the one that is given, so the rate may be too low. Its calculated uptake is left undecided between the two by all 4 methods."}, "run_times": {"about": "Measured hours of all the calculations that this pair draws on, most of which other records share. A card is a GPU.", "programs": ["dft", "dft", "PET-MAD-S 1.6.0", "dft-python", "simple-dftd3 1.7"], "r²SCAN+rVV10": {"core_hours": 1218.58}, "rev-vdW-DF2": {"core_hours": 27.22}, "optB88-vdW": {"core_hours": 36.39}, "HSE06-D3(BJ)": {"core_hours": 110.57, "card_hours": 0.12}, "ωB97M-V": {"core_hours": 494.92, "card_hours": 0.27}, "searches, and other runs": {"core_hours": 595.89, "card_hours": 0.53}}}